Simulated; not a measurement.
{"formula": "SrFeRhSi2", "space_group": "I-4m2", "property": "relaxed structure and formation energy", "method": {"name": "r²SCAN", "program": "dft", "known_error": "On magnetic metals in our tests, it missed measured formation enthalpies by 0.08 eV per atom and volumes by 2% on average. Its competing phases and elements may have used any of our builds. Put on one zero, their energies agreed within 0.13 meV per atom in nine of ten, but about one magnetic run in fifty ended in another state."}, "notes": ["A learned potential took the relaxation's first steps, and DFT finished it. No distortion of lower symmetry was looked for, except any that an order of spins or orbitals brings, so the crystal may be unstable against one.", "The hull is built from a list of measured and predicted phases of these elements, in the same method. Most of those were relaxed by a learned potential and then loosely by DFT, which in a few left the potential's cell as it was.", "In our tests the cohesive energies of 22 transition metals missed by 0.4 eV per atom on average, and a compound carries its elements' errors in proportion.", "The states at the Fermi level are averaged over about 0.1 eV.", "Our list of phases has no other structure of this formula, so none was compared.", "r²SCAN puts the magnetic metals Cr, Fe and Co too low in energy beside many of their compounds, so one that has been made can seem unstable, most of all where that element is among its competing phases. In our tests, the formation energies of CoSb, Co₂P, Zr₂Co, HfCo₂, FeGe, FeSi and Cr₃Si lay about 0.1 to 0.2 eV per atom above measured ones, but those of Pt's alloys with Cr or Fe (CrPt₃, FePt, FePt₃ and Fe₃Pt) lay about as far below.", "r²SCAN can give a metal moments that are too large, or that the real one lacks, and can choose the wrong order."], "caution": "Some of these results are doubtful; see the notes after them.", "structure": {"cell": {"a": 4.099, "c": 10.509}, "sites": [["Sr", "2a", 0, 0, 0], ["Fe", "2c", 0, 0.5, 0.25], ["Rh", "2d", 0, 0.5, 0.75], ["Si", "4e", 0, 0, 0.362]], "relaxed_in": "r²SCAN", "before_relaxation": {"source": "a calculated one, made by putting other elements into a structure from the Materials Project or the Crystallography Open Database and relaxing it with the learned potential PET-OMat", "space_group": "I-4m2", "cell": {"a": 4.117, "c": 10.445}, "sites": [["Sr", "2a", 0, 0, 0], ["Fe", "2c", 0, 0.5, 0.25], ["Rh", "2d", 0, 0.5, 0.75], ["Si", "4e", 0, 0, 0.3564]]}}, "values": {"formation_energy_eV_per_atom": -0.602, "energy_above_hull_meV_per_atom": 70, "cohesive_energy_eV_per_atom": 4.85, "band_gap_eV": 0.0, "states_at_fermi_level_per_eV_per_atom": 0.39, "unenhanced_sommerfeld_coefficient_mJ_per_K2_per_mol_of_atoms": 0.91, "density_g_per_cm3": 5.69, "volume_Å3_per_atom": 17.66, "magnetic_order": "antiferromagnetic", "kind_of_order_is_decided_in_this_method": true, "net_moment_μB_per_formula_unit": 0.0, "dimensions_of_bonding": 3, "is_polar": false, "nearest_neighbours_Å": {"Fe–Si": 2.36, "Rh–Si": 2.36, "Sr–Si": 3.24}, "neighbours": {"Sr": "8 Si at 3.24 Å, 4 Fe at 3.33 Å and 4 Rh at 3.33 Å [2 more Si at 3.80 Å]", "Fe": "4 Si at 2.36 Å, 4 Rh at 2.90 Å and 4 Sr at 3.33 Å", "Rh": "4 Si at 2.36 Å, 4 Fe at 2.90 Å and 4 Sr at 3.33 Å", "Si": "2 Fe at 2.36 Å, 2 Rh at 2.36 Å, 1 Si at 2.90 Å and 4 Sr at 3.24 Å [1 more Sr at 3.80 Å]"}, "lowest_mixture_of_other_formulas": [{"formula": "SrRh2Si2", "space_group": "I4/mmm", "share_of_atoms": 0.5, "formation_energy_eV_per_atom": -0.983, "structure_is_by_analogy": true}, {"formula": "Fe3Si", "space_group": "Pm-3n", "share_of_atoms": 0.2, "formation_energy_eV_per_atom": -0.217, "structure_is_from": "our own calculations"}, {"formula": "SrSi", "space_group": "Cmcm", "share_of_atoms": 0.2, "formation_energy_eV_per_atom": -0.547, "structure_is_from": "the Materials Project"}, {"formula": "FeSi", "space_group": "P2_13", "share_of_atoms": 0.1, "formation_energy_eV_per_atom": -0.276, "structure_is_from": "the Materials Project"}], "energy_above_that_mixture_meV_per_atom": 70}, "notes_on_the_results": {"notes": ["The formation energy is relative to fcc Sr (ferromagnetic in r²SCAN, unlike the real metal; the moments lower that metal by about 8 meV per Sr atom), ferromagnetic bcc Fe, fcc Rh and diamond Si.", "The Fe₃Si in the mixture lies 15 meV per atom below a measured form, which is in space group Fm-3m (COD 9015475).", "In its magnetic order, a distortion strains the crystal by up to 0.6% and shifts atoms by up to 0.02 Å, which is averaged out in the structure that is given."]}, "run_times": {"relaxation_and_ground_state": ["The learned potential PET-OMat, first guess at the structure, which DFT may not use (5 atoms): 6 s on 4 vCPUs (Intel Xeon).", "r²SCAN single point, 18 runs: from 7 s (5 atoms, 512 k-points, light settings) to 41 s (10 atoms, 256 k-points, spin-polarised, light settings) on 4 vCPUs (AMD EPYC), summing to 6.0 min.", "r²SCAN single point, 3 runs (10 atoms, spin-polarised): from 16 s (288 k-points, light settings) to 29 s (540 k-points) on 16 vCPUs (AMD EPYC), summing to 62 s.", "r²SCAN relaxation, 2 runs (5 atoms): 18 s (512 k-points, 6 steps) and 40 s (400 k-points, spin-polarised, 11 steps) on 4 vCPUs (AMD EPYC).", "r²SCAN relaxation, 3 runs (spin-polarised): from 13 s (5 atoms, 512 k-points, 6 steps) to 31 s (10 atoms, 240 k-points, 7 steps) on 16 vCPUs (AMD EPYC), summing to 64 s.", "r²SCAN single point with band energies (10 atoms, 540 k-points, bands at 314 k-points, spin-polarised): 46 s on 16 vCPUs (AMD EPYC).", "Together these used 74 vCPU-minutes."]}}